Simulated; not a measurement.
{"formula": "Sr2Ag(AsO4)2", "space_group": "C2/m", "property": "electric field gradients and quadrupole couplings", "method": {"name": "r²SCAN", "program": "dft", "known_error": "In our tests on 74 crystals, none a known magnet or with a U, 83 quadrupole couplings lay typically 10% from the measured ones, but small ones can be far off, and in four salts with nearly degenerate d orbitals Fe's Mössbauer splittings were mostly 1.6 to 3 times too large."}, "notes": ["The gradients are for atoms at rest. Vzz is the tensor's principal value of largest size. A coupling is the size of eQVzz/h, for the isotope's tabulated quadrupole moment Q (Stone, IAEA, INDC(NDS)-0833, 2021). A site's number counts its element's sites in the structure's order.", "The gradients are those of the magnetic state, whose order, uneven filling of the orbitals or slight distortion can give a site a gradient or an asymmetry that the structure's symmetry forbids. Where it makes a site's atoms differ, the largest is given. An NQR line leaves out the hyperfine field of that order, which would split it.", "The remaining notes are on the crystal's structure and ground state.", "r²SCAN can choose the wrong magnetic order, or give one to a crystal that really has none."], "caution": "Some of these results are doubtful; see the notes after them.", "structure": {"cell": {"a": 12.043, "b": 5.409, "c": 6.699, "beta": 108.06}, "sites": [["Ag", "2a", 0, 0, 0], ["Sr", "4i", 0.3319, 0, 0.2792], ["As", "4i", 0.3494, 0, 0.7798], ["O", "4i", 0.216, 0, 0.6024], ["O", "4i", 0.4536, 0, 0.6644], ["O", "8j", 0.142, 0.2522, 0.0565]], "relaxed_in": "r²SCAN", "starting_structure": "a calculated one, made by putting other elements into a structure from the Materials Project or the Crystallography Open Database and relaxing it with the learned potential PET-OMat"}, "values": {"sites": {"Ag": {"Vzz_1e21_V_per_m2": -4.79, "asymmetry": 0.92}, "Sr": {"Vzz_1e21_V_per_m2": -6.2, "asymmetry": 0.97, "isotope": "87Sr", "quadrupole_coupling_size_MHz": 45.7, "highest_NQR_line_MHz": 7.01}, "As": {"Vzz_1e21_V_per_m2": 5.8, "asymmetry": 0.86, "Vzz_axis": "along b", "isotope": "75As", "quadrupole_coupling_size_MHz": 43.6, "highest_NQR_line_MHz": 24.3}, "O1": {"Vzz_1e21_V_per_m2": 12.2, "asymmetry": 0.05, "isotope": "17O", "quadrupole_coupling_size_MHz": 7.55, "highest_NQR_line_MHz": 2.26}, "O2": {"Vzz_1e21_V_per_m2": 12.6, "asymmetry": 0.04, "isotope": "17O", "quadrupole_coupling_size_MHz": 7.79, "highest_NQR_line_MHz": 2.33}, "O3": {"Vzz_1e21_V_per_m2": 11.0, "asymmetry": 0.68, "isotope": "17O", "quadrupole_coupling_size_MHz": 6.79, "highest_NQR_line_MHz": 1.9}}}, "ground_state": {"method": "r²SCAN", "program": "dft", "energy_above_hull_meV_per_atom": 21, "magnetic_order": "antiferromagnetic"}, "notes_on_the_results": {"notes": ["By Löwdin's projections, As's p orbital along the axis of Vzz holds 0.68 electrons, and the two across it 0.68 each on average. These counts move charge from anions to cations, so they compare only between sites with like neighbours, and to about 0.03 electron. In our tests an imbalance of under 0.2 electron followed the gradient poorly.", "Where the asymmetry is near 1, Vzz's sign and axis say little.", "The remaining notes are on the crystal's structure and ground state.", "Without a U, the gap in r²SCAN of a compound with moments on an open d shell can be several times too narrow."]}, "run_times": {"this_property": ["r²SCAN single point with electric field gradients (26 atoms, 112 k-points, spin-polarised): 59 s on 16 vCPUs (AMD EPYC).", "r²SCAN single point (26 atoms, 112 k-points, spin-polarised): 95 s on 16 vCPUs (AMD EPYC).", "Together these used 41 vCPU-minutes."]}}